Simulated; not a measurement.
{"formula": "Al2Te5", "space_group": "C2/m", "property": "point defect", "of": {"defect": "O on Te's site", "site": ["Te", "4i", 0.182, 0, 0.607]}, "method": {"name": "r²SCAN+rVV10 supercell at one k-point, searched from several starting structures in PBEsol, corrected for its size, and set against HSE06's band edges", "program": "VASP 6.6.1, with our DFT code for the band edges and the permittivity, and pydefect 0.10.1 for the correction", "known_error": "This sort of defect wasn't checked systematically, but donors' levels deeper than 0.1 eV were 0.4 eV from measured ones on average, and anion vacancies' 0.6 eV; formation energies were 0.5 eV off for Schottky and Frenkel pairs, nearly all in halides, and a like calculation of neutral oxygen vacancies was 0.8 eV off."}, "notes": ["Charges from +2 to −2 were calculated, in a supercell of 49 atoms whose images lie 9.9 Å apart. There, at one mean-value k-point, away from Γ, VASP relaxed 16 defect structures with PBEsol, and then, with r²SCAN+rVV10, the best at each charge that the defect held. A relaxation stops, often at its first step in the second functional, once it is predicted to gain under 4 meV more in the first or 8 meV in the second, and that gain is counted. One that runs out of steps may have up to 50 meV left. The size correction (after Kumagai and Oba) uses a static permittivity of 8 to 55 by axis. Of three sites it is on the one that is lowest at a charge of 0, by 1.19 and 3.36 eV in PBEsol. Its other charges were started only there, and on another site its levels may differ.", "O₂ is taken as no richer than at 1000 K and 1 bar, and all else is at 0 K.", "The remaining notes are on the crystal's structure and ground state.", "Without spin–orbit coupling, a narrow gap in r²SCAN+rVV10 of a compound of Sb, Te, Hg or Tl can be too wide as well as too narrow."], "caution": "Some of these results are doubtful; see the notes after them.", "values": {"host_band_gap_eV": 1.43, "stable_charges": [0], "transition_levels": [], "formation_energy_with_fermi_level_at_valence_band_top_eV": {"+2": 2.1, "+1": 1.73, "0": 1.57}, "formation_energy_with_fermi_level_in_mid_gap_eV": 1.57, "growth_for_these_energies": {"favours_the_defect": "most", "chemical_potentials_from_elements_at_0_K_eV": {"O": -4.72, "Te": 0.0}, "in_equilibrium_with": ["elemental Te", "solid Al₂O₃ from the Materials Project"]}}, "structure": {"cell": {"a": 13.705, "b": 4.168, "c": 9.945, "beta": 126.79}, "sites": [["Al", "4i", 0.3726, 0, 0.5972], ["Te", "2a", 0, 0, 0], ["Te", "4i", 0.182, 0, 0.607], ["Te", "4i", 0.4116, 0, 0.1242]], "relaxed_in": "r²SCAN+rVV10", "starting_structure": "a calculated one from the Materials Project"}, "ground_state": {"method": "r²SCAN+rVV10", "program": "our DFT code", "energy_above_hull_meV_per_atom": 0, "magnetic_order": "none"}, "notes_on_the_results": {"notes": ["Aligned by the mean electrostatic potential, HSE06's valence-band top lies 0.19 eV below r²SCAN+rVV10's, and its conduction-band bottom 0.07 eV above r²SCAN+rVV10's, whose gap is 1.16 eV with the supercell's settings. These values leave out spin–orbit coupling, which narrows the ground state's gap by 0.03 eV. Unless it is said below, a deep level stays put while those edges move, so its depth changes by that edge's shift.", "The defect is neutral at every Fermi level, with no level in the gap. No positive state was found to be stable in the gap (though the crossing (+1/0) lies only 0.16 eV inside the valence band).", "At a charge of 0, it has 3 Al at 1.86 Å, where Te had 3 Al at 2.68 Å, and lies 1.3 Å off the site.", "At a charge of +2 and +1, where it isn't stable, the last carriers may be the band's own, which only so small a cell holds near the defect. An electron that might trap itself beside it wasn't sought. Only the nearest neighbours are listed, so longer bonds may be left out."]}, "run_times": {"this_property": ["Our DFT code, r²SCAN single point, 2 runs (7 atoms): 9 s (48 k-points) and 14 s (180 k-points) on 4 vCPUs (AMD EPYC).", "Our DFT code, r²SCAN single point with band energies, 4 runs (7 atoms): from 9 s (48 k-points, bands at 10 k-points) to 16 s (48 k-points, bands at 61 k-points) on 4 vCPUs (AMD EPYC), summing to 54 s.", "Our DFT code, HSE06 single point with band energies (7 atoms, 81 k-points, bands at 8 k-points): 2.5 min on 16 vCPUs (AMD EPYC).", "Our DFT code, r²SCAN DFPT Γ-point phonons, permittivity and Born charges with their ground state (7 atoms, 81 k-points, 192-point k-mesh for the density and further k-points of its own for the field's response): 77 s on 16 vCPUs (AMD EPYC).", "pydefect, finite-size charge corrections, 15 runs: 2 to 3 s each on 4 vCPUs, summing to 32 s.", "Its runs, timed or not, include those on the perfect crystal, and any on an element, but not those behind its hull of competing phases."]}}